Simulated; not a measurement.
{"formula": "CsRb3H4", "space_group": "I4/mmm", "property": "spin–orbit splittings at the band edges", "method": {"name": "r²SCAN with spin–orbit coupling", "program": "dft", "known_error": "In our tests on 11 semiconductors with no atom heavier than tellurium, r²SCAN's split-off energies were typically 5% under the measured ones (in Carrier and Wei, arXiv:cond-mat/0403409), while its gaps are usually too narrow, and its spin splittings have had only one test against measurement (Sakano et al., arXiv:1205.3005)."}, "notes": ["The bands, and so the gap, were made self-consistent with spin–orbit coupling, with no atom moved.", "The crystal has an inversion, which with time reversal keeps every level twofold, so no band's spins are split.", "Coordinates of k are in the reciprocal axes of the conventional cell.", "The remaining notes are on the crystal's structure and ground state.", "The gap in r²SCAN+rVV10 is typically 20 to 30% too narrow, by our tests."], "values": {"r²SCAN_gap_without_the_coupling_eV": 2.82, "r²SCAN_gap_with_the_coupling_eV": 2.82, "valence_top_at": "zone-boundary point k = (0.5, 0.5, 0)", "conduction_bottom_at": "zone-boundary point k = (0.5, 0.5, 0)", "valence_spin_splitting_meV": 0, "valence_spin_splitting_coefficient_α_eV_Å": 0, "conduction_spin_splitting_meV": 0, "conduction_spin_splitting_coefficient_α_eV_Å": 0}, "structure": {"cell": {"a": 6.053, "c": 12.063}, "sites": [["Cs", "2a", 0, 0, 0], ["Rb", "2b", 0, 0, 0.5], ["Rb", "4d", 0, 0.5, 0.25], ["H", "4c", 0, 0.5, 0], ["H", "4e", 0, 0, 0.2601]], "relaxed_in": "r²SCAN+rVV10", "starting_structure": "a calculated one from the Alexandria database"}, "ground_state": {"method": "r²SCAN+rVV10", "program": "dft", "energy_above_hull_meV_per_atom": 10, "magnetic_order": "none"}, "notes_on_the_results": {"notes": ["Without the coupling, neither edge is a threefold level that lies clear of the other bands, so no split-off energy is given."]}, "run_times": {"this_property": ["r²SCAN single point, 2 runs (8 atoms): 7 s (75 k-points) and 15 s (200 k-points) on 4 vCPUs (Intel Xeon).", "r²SCAN single point with band energies, 3 runs (8 atoms, 75 k-points): from 9 s (bands at 19 k-points) to 16 s (bands at 51 k-points) on 4 vCPUs (Intel Xeon), summing to 37 s.", "r²SCAN+SOC single point with band energies (8 atoms, 75 k-points, with a search for the band edges over many further k-points): 9 s on 16 vCPUs (AMD EPYC).", "Together these used 6.3 vCPU-minutes."]}}